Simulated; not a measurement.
{"formula": "Li4Y3VO8", "space_group": "C2", "property": "orbital make-up of the electronic states", "method": {"name": "r²SCAN+U (U = 1 eV on V), with Löwdin's projections of the states", "program": "our DFT code", "known_error": "In our tests on eleven compounds of Cr to Ni, VASP's U, which acts on other orbitals than our DFT code's, gave the d states 1 to 9 points more of the valence edge, in one made the lowest empty state another band's, and moved the d states' centre up by up to 0.4 eV and the anion's p down by up to 0.6 in the five where those were compared, while another choice of orbitals often changes a share by 10 to 60% of itself."}, "notes": ["Our DFT code projects the states on free atoms' orbitals, made orthogonal by Löwdin's method, and our own script averages over energy, so counts and shares are approximate.", "A shell's centre is the mean energy of the middle 80% of its filled states, over all its element's atoms, and its marks are the means around their 10% and 90% points. Its count includes its share of the bonds, so a formally empty shell has one too.", "What a shell has below the lowest energy that is counted, as in the 2s bands of N, O and F, is left out, so its count can be short.", "Energies are from the valence-band top, and states are counted down to −12 eV. A shell may have gaps between its marks, so its centre is a mean and needn't be a level. Weight in a distant band can pull a mark far out, and the centre too.", "The U lowers the filled states of the shell that it acts on and raises the empty ones, so these figures depend on its size.", "The shares of the highest filled and the lowest empty state are means over any states that are degenerate with them. Those within 0.3 eV can differ, since a flatter band nearby can outweigh that state.", "The rest of the states lies in shells that aren't named, such as most elements' outer s, or in no orbital, as between the atoms. Most metals' empty p shells aren't projected on, so their neighbours' counts and shares take in part of that weight.", "The d shell of Y is wide enough to take in part of the neighbours' states, so its weight in the filled states can be too high.", "The remaining notes are on the crystal's structure and ground state.", "In our tests on oxides, the gap in r²SCAN with a U missed measured ones by 0.5 eV on average, and was about as often too wide as too narrow.", "r²SCAN+U can choose the wrong magnetic order, or give one to a crystal that really has none.", "With a U, an order of the d orbitals can distort a crystal far more than it really does."], "caution": "The crystal's structure or ground state is in some doubt; see the notes after the results.", "structure": {"cell": {"a": 9.931, "b": 6.136, "c": 6.152, "beta": 91.8}, "sites": [["Li", "2a", 0, 0, 0], ["Li", "2b", 0, 0.5148, 0.5], ["Li", "4c", 0.209, 0.2263, 0.773], ["Y", "2a", 0, 0.5126, 0], ["Y", "4c", 0.2486, 0.2454, 0.2627], ["V", "2b", 0, 0.0038, 0.5], ["O", "4c", 0.0115, 0.2428, 0.2567], ["O", "4c", 0.0197, 0.7576, 0.7342], ["O", "4c", 0.2048, 0.0206, 0.5227], ["O", "4c", 0.2262, 0.4906, 0.9928]], "relaxed_in": "r²SCAN+U (U = 1 eV on V)", "starting_structure": "a calculated one from the Materials Project"}, "values": {"filled_shells": {"Y 4d": {"electrons_per_atom": 1.3, "centre_eV": -4.15, "lower_mark_eV": -5.1, "upper_mark_eV": -3.0}, "V 3d": {"electrons_per_atom": 3.1, "centre_eV": -2.13, "lower_mark_eV": -4.8, "upper_mark_eV": 0.0}, "O 2p": {"electrons_per_atom": 5.1, "centre_eV": -3.53, "lower_mark_eV": -4.8, "upper_mark_eV": -2.4}}, "shares_within_0.3_eV_of_the_valence_band_top_percent": {"V 3d": 75, "O 2p": 21, "Y 4d": 2, "the rest": 2}, "shares_within_0.3_eV_of_the_conduction_band_bottom_percent": {"V 3d": 84, "O 2p": 11, "Y 4d": 3, "the rest": 2}, "shares_of_the_highest_filled_state_percent": {"V 3d": 72, "O 2p": 25, "Y 4d": 2, "the rest": 2}, "shares_of_the_lowest_empty_state_percent": {"V 3d": 85, "O 2p": 10, "Y 4d": 3, "the rest": 2}}, "ground_state": {"method": "r²SCAN+U", "program": "our DFT code", "energy_above_hull_meV_per_atom": 64, "magnetic_order": "antiferromagnetic"}, "notes_on_the_results": {"notes": ["The remaining notes are on the crystal's structure and ground state.", "The crystal's relaxation began in space group C222 with 16 atoms in the primitive cell, and didn't keep that symmetry.", "Another structure of this formula, one from the Materials Project in space group P1, lies 5 meV per atom below the crystal.", "The electrons with a U may settle in several states, and this is the lowest that a search found in this cell."]}, "run_times": {"this_property": ["Our DFT code, r²SCAN+U single point with density of states (32 atoms, 60 k-points, 539-point k-mesh for the density of states, spin-polarised): 9.8 min on 16 vCPUs (Intel Xeon)."]}}